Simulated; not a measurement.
{"formula": "K6HF5", "space_group": "C2/m", "property": "relaxed structure and formation energy", "method": {"name": "r²SCAN", "program": "dft", "known_error": "On oxides and halides in our tests, it missed measured formation enthalpies by 0.07 eV per atom and volumes by 1% on average. Its competing phases and elements may have used any of our builds. Put on one zero, their energies agreed within 0.13 meV per atom in nine of ten, but about one magnetic run in fifty ended in another state."}, "notes": ["A learned potential took the relaxation's first steps, and DFT finished it. No distortion of lower symmetry was looked for, except any that an order of spins or orbitals brings, so the crystal may be unstable against one.", "The hull is built from a list of measured and predicted phases of these elements, in the same method. Most of those were relaxed by a learned potential and then loosely by DFT, which in a few left the potential's cell as it was.", "A label such as K1 counts that element's sites, in the structure's order.", "The formation energy is relative to bcc K, H₂ molecules and F₂ molecules.", "Our list of phases has no other structure of this formula, so none was compared.", "The gap in r²SCAN is typically 20 to 30% too narrow, by our tests."], "values": {"formation_energy_eV_per_atom": -2.487, "energy_above_hull_meV_per_atom": 2, "cohesive_energy_eV_per_atom": 3.47, "band_gap_eV": 5.01, "gap_is_direct": false, "least_direct_gap_eV": 5.19, "density_g_per_cm3": 2.38, "volume_Å3_per_atom": 19.24, "magnetic_order": "none", "dimensions_of_bonding": 3, "is_polar": false, "nearest_neighbours_Å": {"K–F": 2.63, "K–H": 2.72}, "neighbours": {"K1": "5 F (1 at 2.63 and 4 at 2.68 Å) and 1 H at 2.73 Å [KF₅H octahedron]", "K2": "5 F (1 at 2.64, 2 at 2.67 and 2 at 2.69 Å) and 1 H at 2.72 Å [KF₅H octahedron]", "H": "6 K (4 at 2.72 and 2 at 2.73 Å)", "F1": "6 K (2 at 2.63 and 4 at 2.69 Å)", "F2": "6 K (4 at 2.67 and 2 at 2.68 Å)", "F3": "6 K (2 at 2.64, 2 at 2.68 and 2 at 2.69 Å)"}, "shortest_distances_of_other_pairs_Å": {"K–K": 3.74}, "lowest_mixture_of_other_formulas": [{"formula": "KF", "space_group": "Fm-3m", "share_of_atoms": 0.833, "formation_energy_eV_per_atom": -2.929, "structure_is_from": "the Materials Project"}, {"formula": "KH", "space_group": "Fm-3m", "share_of_atoms": 0.167, "formation_energy_eV_per_atom": -0.292, "structure_is_from": "the Materials Project"}], "energy_above_that_mixture_meV_per_atom": 2}, "structure": {"cell": {"a": 6.565, "b": 11.37, "c": 6.564, "beta": 109.49}, "sites": [["K", "4i", 0.2551, 0, 0.7451], ["K", "8j", 0.2456, 0.33, 0.7474], ["H", "2a", 0, 0, 0], ["F", "2d", 0, 0.5, 0.5], ["F", "4g", 0, 0.3332, 0], ["F", "4h", 0, 0.1661, 0.5]], "relaxed_in": "r²SCAN", "before_relaxation": {"source": "a calculated one from the Alexandria database", "space_group": "C2/m", "cell": {"a": 6.675, "b": 11.556, "c": 6.672, "beta": 109.49}, "sites": [["K", "4i", 0.2539, 0, 0.7459], ["K", "8j", 0.2468, 0.3308, 0.7485], ["H", "2a", 0, 0, 0], ["F", "2d", 0, 0.5, 0.5], ["F", "4g", 0, 0.3334, 0], ["F", "4h", 0, 0.1665, 0.5]]}}, "notes_on_the_results": {"notes": ["The relaxed crystal is itself among the listed phases, one from Alexandria.", "No moments survive from a start with parallel spins.", "The band gap is indirect, from a point near k = (0.4, 1, −0.22) to Γ. The least direct gap lies at Γ. Here k is in the reciprocal axes of the conventional cell."]}, "run_times": {"relaxation_and_ground_state": ["The learned potential PET-MAD, first guess at the structure, which DFT may not use (12 atoms): 10 s on 4 vCPUs (AMD EPYC).", "r²SCAN single point, 2 runs (12 atoms): 7 s (36 k-points, spin-polarised) and 27 s (192 k-points) on 4 vCPUs.", "r²SCAN relaxation (12 atoms, 36 k-points, 4 steps): 15 s on 4 vCPUs (Intel Xeon).", "r²SCAN single point with band energies (12 atoms, 36 k-points, bands at 119 k-points): 12 s on 16 vCPUs (Intel Xeon).", "r²SCAN single point with band energies (12 atoms, 36 k-points, bands at 21 k-points): 13 s on 4 vCPUs (Intel Xeon).", "Together these used 8.0 vCPU-minutes."]}}